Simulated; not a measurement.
{"material": "amorphous Al₃₂B₃₁Si₂₅Zr₁₂ oxide", "nominal_atomic_percent": {"Al": 11.92, "B": 11.55, "O": 62.76, "Si": 9.31, "Zr": 4.47}, "how_its_cells_were_made": "The learned potential PET-MAD-S 1.6 cooled 6 melts of about 102 atoms (starting temperature 4000 to 4400 K) at 110 to 120 K/ps, with its pressure corrected to DFT's, to 45% of their starting temperature, and then to 300 K in a few ps. VASP, in r²SCAN+rVV10 without spin, then relaxed each glass's atoms and volume at 0 K. Springs kept the hot anions from pairing. So fast a quench leaves more disorder than a real glass has, and the composition may really crystallise or unmix.", "caution": "Some of these results are doubtful; see the notes after them.", "cells": 6, "density": {"method": "The volume that VASP's r²SCAN+rVV10 gave after the learned potential's quench.", "known_error": "It was 4% from the measured density (root mean square) in 45 oxide glasses and dense films.", "g_per_cm3": 2.74}, "thermal_conductivity": {"method": "Calculated by the harmonic theory of Allen and Feldman, in r²SCAN+rVV10 without spin, by our plane-wave PAW DFT code. That relaxed each cell's atoms again at its volume, to 0.003 eV/Å, and found its force constants by perturbation theory, at 500 eV and Γ. They were interpolated to 4×4×4 wavevectors, with the long-ranged forces of the Born charges. A mode's diffusivity sums its couplings to the others by the heat flux, and we gave that sum's delta function a Gaussian's standard deviation of 1.5 to 1.6 meV, which is four spacings of the lower half of the modes. The modes have Bose–Einstein statistics, and the structure is frozen at every temperature. Anharmonicity, the long free paths of sound waves, any electrons' heat and a film's interfaces are left out.", "known_error": "It usually reads low, and it failed its check on films. For about 55 bulk oxide glasses at room temperature, it gave a median 0.8 of the measured value, and 0.65 to 1.1 for eight in ten. About a quarter of those were measured as diffusivities, which we multiplied by our own heat capacities. For 19 oxide and nitride films the median was 0.8 too, but that range was 0.5 to 1.6, and it predicted the changes between one laboratory's films no better than assuming none. In–Zn and In–Ga–Zn oxides read 0.45 to 0.75, and no oxide of Hf or Zr could be checked. Other temperatures are nearly unchecked, and the cold values can be much lower still, as Si₃N₄'s was at 100 K.", "numerical_tests": "In tests on three to fourteen oxide cells each, other k-points, a higher cutoff or HSE06 moved the value at 300 K by under 2%. Twice the atoms moved Al₂O₃'s by 2%, and SiO₂'s by −1 ± 8%. VASP's force constants, with our own sum, agreed within 3% in two cells.", "at_300_k_w_per_m_k": 0.784, "its_standard_error_over_the_cells": 0.03, "by_cell_at_300_k_w_per_m_k": {"1": 0.778, "2": 0.732, "3": 0.729, "4": 0.752, "5": 0.809, "6": 0.904}, "thermal_diffusivity_at_300_k_mm2_per_s": 0.401, "by_temperature_w_per_m_k": {"100 K": 0.391, "150 K": 0.542, "200 K": 0.649, "250 K": 0.726, "300 K": 0.784, "400 K": 0.862, "500 K": 0.91, "600 K": 0.941}}, "minimum_thermal_conductivity": {"method": "Cahill and Pohl's formula, for comparison, with the speeds of sound from Voigt's averages of VASP's r²SCAN+rVV10 elastic constants. For those a learned potential proposed how the ions follow a strain.", "known_error": "For about 75 oxides and nitrides, the value at 300 K was a median 1.0 times the measured one, and 0.7 to 1.6 for eight in ten. Such cells' Young's moduli average about a fifth under the measured ones, so the speeds are probably a tenth low.", "longitudinal_and_transverse_speeds_km_per_s": [5.71, 3.28], "at_300_k_w_per_m_k": 1.1, "at_high_temperature_w_per_m_k": 1.2}, "thermodynamics": {"method": "Our harmonic sums over the same r²SCAN+rVV10 modes of our DFT code, at constant volume.", "known_error": "They weren't checked against measurements. They leave out anharmonicity, expansion, the glass transition and the configurational entropy.", "heat_capacity_j_per_g_k": {"100 K": 0.259, "150 K": 0.403, "200 K": 0.525, "250 K": 0.628, "300 K": 0.713, "400 K": 0.84, "500 K": 0.927, "600 K": 0.987}, "vibrational_entropy_at_300_k_j_per_k_and_mole_of_atoms": 14.5, "zero_point_energy_mev_per_atom": 103.0}, "vibrations": {"method": "Our sums over the same harmonic r²SCAN+rVV10 modes and Allen–Feldman diffusivities of our DFT code, with the cells pooled. A participation ratio is 1 where all atoms share a mode's energy equally.", "known_error": "They weren't checked against measurements. In four cells of various glasses, VASP's wavenumbers agreed within about 5 cm⁻¹ (root mean square). So small a cell describes the lowest band poorly, and overstates a localised mode's participation ratio.", "columns": ["per cent of the modes", "their mean diffusivity in mm²/s", "per cent of the conductivity at 300 K", "their mean participation ratio at Γ", "per cent of the infrared intensity at Γ, by the Born charges of every cell"], "by_wavenumber_per_cm": {"0 to 100": [6.1, 0.728, 18.2, 0.36, 0.2], "100 to 200": [12.6, 0.56, 27.8, 0.42, 0.9], "200 to 300": [12.7, 0.435, 20.3, 0.42, 2.5], "300 to 400": [11.4, 0.355, 13.4, 0.41, 4.8], "400 to 500": [9.7, 0.301, 8.4, 0.4, 6.9], "500 to 600": [8.2, 0.236, 4.6, 0.33, 7.3], "600 to 700": [8.4, 0.188, 3.1, 0.25, 7.2], "700 to 800": [6.7, 0.176, 1.8, 0.23, 8.4], "800 to 900": [4.9, 0.154, 0.9, 0.16, 9.5], "900 to 1000": [4.4, 0.131, 0.5, 0.12, 8.1], "1000 to 1100": [4.4, 0.127, 0.4, 0.11, 9.0], "1100 to 1200": [3.3, 0.113, 0.2, 0.08, 7.9], "1200 to 1300": [2.4, 0.126, 0.1, 0.07, 8.5], "1300 to 1400": [1.4, 0.119, 0.0, 0.06, 5.0], "1400 to 1500": [2.4, 0.16, 0.1, 0.05, 10.2], "1500 to 1600": [0.8, 0.126, 0.0, 0.03, 2.9], "2000 to 2100": [0.1, 0.012, 0.0, 0.02, 0.2]}}, "dielectric_response": {"method": "Perturbation theory in r²SCAN+rVV10 by our DFT code, on a shifted 2×2×2 mesh, with the ions' part from the harmonic modes at Γ. One soft mode can dominate that part in a cell, so these are medians over every cell.", "known_error": "These weren't themselves checked against measurements. In 356 oxide cells both constants were a median 2% above those of a method in VASP, whose static constant erred by about 25% against measured oxides. That one was 1.6 to 1.8 times too high for five of nine films with much La or Zr, and only 0.4 to 0.6 of the four highest measured constants, those of Nb₂O₅, SrTa₂O₆, LaLuO₃ and a bismuth borate.", "electronic_dielectric_constant": 2.56, "static_dielectric_constant": 6.2, "mean_born_charges_e": {"Al": 2.79, "B": 2.25, "O": -1.74, "Si": 3.32, "Zr": 4.31}}, "notes_on_the_results": {"caution": ["In these cells, as last relaxed in r²SCAN+rVV10 by our DFT code, boron has only two neighbours within 2 Å at 2 of 71 sites. The learned potential's fast quench often leaves such atoms, which a real glass needn't have. In r²SCAN+rVV10, cells with them typically have a harmonic mode at 1,800 to 2,100 cm⁻¹, which cells without them lack."]}, "run_times": ["r²SCAN+rVV10 relaxation, perturbation theory with a field and Allen–Feldman sums in our DFT code, 6 runs (102 atoms): 331 to 515 s each on 16 vCPUs (AMD EPYC)."]}